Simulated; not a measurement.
{"formula": "LaS", "space_group": "Fm-3m", "property": "the elastic constants, and the bulk, shear and Young's moduli, in HSE06+D3", "method": {"name": "small strains in HSE06, starting from the crystal as relaxed in HSE06+D3", "program": "dft", "run_in": "HSE06+D3", "as_run": ["The DFT code strained the relaxed crystal in HSE06+D3. Its stresses are corrected for a coarse k-mesh by runs of r²SCAN+rVV10. r²SCAN has next to no gap there, so that correction is rough."], "in_general": "The crystal is relaxed in HSE06, with D3 dispersion if its ground state is in HSE06+D3 or has layers, chains or molecules, and strained slightly along each independent direction, in its magnetic order. Each cell's atoms are relaxed on a coarse k-mesh, and r²SCAN's change of stress on a fine one corrects for that, except in magnetic, correlated or nearly gapless insulators. The moduli are Hill's means at 0 K. The DFT code relaxes the crystal and each strained cell's atoms, and gives the stresses. Our own scripts combine them and fit the constants."}, "caution": "Some of these results are doubtful; see the notes after them.", "structure": {"cell": {"a": 5.771}, "sites": [["La", "4a", 0, 0, 0], ["S", "4b", 0.5, 0.5, 0.5]], "relaxed_in": "HSE06+D3", "starting_structure": "a measured one from the Crystallography Open Database"}, "values": {"bulk_modulus_in_HSE06+D3_in_GPa": 97, "shear_modulus_in_HSE06+D3_in_GPa": 45, "Young's_modulus_in_HSE06+D3_in_GPa": 117}, "notes_on_the_results": {"notes": ["The DFT code strained the relaxed crystal in HSE06+D3. Its stresses are corrected for a coarse k-mesh by runs of r²SCAN+rVV10. r²SCAN has next to no gap there, so that correction is rough.", "Elastic constants in GPa (atoms relaxed under strains of about 2%): C₁₁ = 244, C₁₂ = 23.6, C₄₄ = 22.3.", "A polycrystal, by Hill's mean: bulk modulus 97.0 GPa, shear modulus 45.0 GPa, Young's modulus 117 GPa, Poisson's ratio 0.30. The crystal is so anisotropic that the mean is only a rough guide, since Reuss's and Voigt's bounds put the shear modulus between 32.7 and 57.4 GPa.", "With 1,331 k-points on the coarse mesh in place of 1,024, the bulk and shear moduli are 97.0 and 45.6 GPa, and single strains' stiffnesses move by up to 2%.", "Held at the hybrid's lattice and not its own, and with its atoms relaxed, r²SCAN+rVV10 gives a bulk modulus of 108 GPa and a shear modulus of 45.6 GPa."], "on_the_method": {"caveats": ["With 1,331 k-points on the coarse mesh in place of 1,024, the bulk and shear moduli are 97.0 and 45.6 GPa, and single strains' stiffnesses move by up to 2%."]}}, "run_times": {"this_calculation": ["r²SCAN+rVV10 relaxation in a fixed cell for the elastic constants (2 atoms, 20×20×20 k-mesh, 1 step): 21 s on 4 vCPUs (Intel Xeon).", "r²SCAN+rVV10 relaxation in a fixed cell for the elastic constants, 2 runs (2 atoms, 20×20×20 k-mesh, 1 step): 31 to 32 s each on 16 vCPUs (Intel Xeon).", "HSE06+D3 relaxation in a fixed cell for the elastic constants, 2 runs (2 atoms, 1,024 k-points, 1 step): 83 to 91 s each on 16 vCPUs (AMD EPYC).", "r²SCAN+rVV10 single point for the elastic constants, 6 runs (2 atoms): from 3 s (1,024 k-points) to 29 s (20×20×20 k-mesh) on 4 vCPUs (AMD EPYC), summing to 74 s.", "HSE06+D3 single point for the elastic constants, 2 runs (2 atoms, 11×11×11 k-mesh): 78 to 89 s each on 16 vCPUs (Intel Xeon).", "Together these used 1.9 vCPU-hours."]}}